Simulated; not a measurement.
{"formula": "RuRh2Ga4", "space_group": "I4/mmm", "property": "Mössbauer parameters", "of": {"nucleus": "99Ru"}, "method": {"name": "r²SCAN", "program": "dft", "known_error": "In our tests its isomer shifts missed 11 measured ones by 0.06 mm/s on average, of a range of 1.9."}, "notes": ["The parameters are for atoms at rest. Velocities are for the γ ray of 89.4 keV. The coupling is eQVzz, for the excited level's tabulated quadrupole moment Q of +231 mb (Stone, IAEA, INDC(NDS)-0833, 2021).", "The isomer shift is against Ru metal, from the density at the nucleus by a straight line that is fitted to the measured shifts of 11 sites. Four of those are complex ions, which we calculated in salts of our own choice. We haven't compared this nucleus's calculated couplings with measured ones."], "values": {"sites": {"Ru": {"isomer_shift_mm_per_s": -0.56, "quadrupole_coupling_mm_per_s": -0.22, "Vzz_1e21_V_per_m2": -2.88, "asymmetry": 0, "Vzz_axis": "along c"}}}, "structure": {"cell": {"a": 5.904, "c": 5.979}, "sites": [["Ru", "2a", 0, 0, 0], ["Rh", "4c", 0, 0.5, 0], ["Ga", "8f", 0.25, 0.25, 0.25]], "relaxed_in": "r²SCAN", "starting_structure": "a calculated one from the Alexandria database"}, "ground_state": {"method": "r²SCAN", "program": "dft", "energy_above_hull_meV_per_atom": 54, "magnetic_order": "none"}, "notes_on_the_results": {"notes": ["By Löwdin's projections, Ru's d orbitals hold 7.58 electrons, and dxy + dx²−y² − (dxz + dyz)/2 − dz² is −0.26, with z along the axis of Vzz. These counts move charge from anions to cations, so they compare only between sites with like neighbours, and to about 0.03 electron. A positive imbalance makes Vzz more positive, but uneven p orbitals, which aren't counted, often outweigh it."]}, "run_times": {"this_property": ["r²SCAN single point with electric field gradients (7 atoms, 16×16×16 k-mesh): 13 s on 16 vCPUs (AMD EPYC).", "r²SCAN single point with electric field gradients (7 atoms, 1,944 k-points): 21 s on 4 vCPUs (AMD EPYC).", "r²SCAN single point (7 atoms, 864 k-points): 16 s on 4 vCPUs (AMD EPYC).", "Together these used 5.9 vCPU-minutes."]}}